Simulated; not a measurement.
{"formula": "LaYO3", "space_group": "Pnma", "property": "dielectric response", "method": {"name": "r²SCAN perturbation theory, at 0 K", "program": "dft", "known_error": "In our tests against measurements, in r²SCAN, electronic permittivities of main-group and closed-shell compounds were typically 4% too high (65 crystals), and static ones from 20 to 40 were 16% off (20, mostly measured at room temperature)."}, "notes": ["The indices and the reflectance, at normal incidence, hold well below the gap and above the vibrations, and the polarisability is by Clausius and Mossotti's relation. A single permittivity is a mean over directions, and the single index and the reflectance follow from the mean electronic permittivity. The principal indices are listed lowest first, and the birefringence is their spread.", "Tensors have x along a and y in the plane of a and b, and a Born tensor is that of the atom at its site's listed position, with a row for each direction of the field. An element's sites are numbered in the structure's order.", "The listed frequencies are harmonic, at Γ and transverse, with each degenerate set given once. Stability away from Γ wasn't calculated.", "The remaining notes are on the crystal's structure and ground state.", "The gap in r²SCAN is typically 20 to 30% too narrow, by our tests."], "structure": {"cell": {"a": 6.089, "b": 8.526, "c": 5.885}, "sites": [["La", "4c", 0.0489, 0.25, 0.4844], ["Y", "4a", 0, 0, 0], ["O", "4c", 0.4405, 0.25, 0.6296], ["O", "8d", 0.1938, 0.569, 0.692]], "relaxed_in": "r²SCAN", "starting_structure": "a calculated one from the Materials Project"}, "values": {"static_permittivity": 39.8, "electronic_permittivity": 4.25, "ionic_permittivity": 35.6, "refractive_index": 2.06, "principal_refractive_indices": [2.025, 2.071, 2.087], "birefringence": 0.062, "reflectance_below_the_gap": 0.12, "electronic_polarisability_Å3_per_formula_unit": 9.48, "static_permittivity_tensor": [[28.9, 0, 0], [0, 58.3, 0], [0, 0, 32.2]], "electronic_permittivity_tensor": [[4.29, 0, 0], [0, 4.1, 0], [0, 0, 4.36]], "born_charges_e": [{"site": "La", "mean": 4.08, "tensor": [[4.21, 0, 0.16], [0, 3.68, 0], [0.37, 0, 4.34]]}, {"site": "Y", "mean": 3.88, "tensor": [[3.89, -0.18, 0.21], [-0.11, 3.81, 0.28], [0.07, 0.08, 3.94]]}, {"site": "O1", "mean": -2.68, "tensor": [[-2.34, 0, -0.48], [0, -2.79, 0], [-0.53, 0, -2.91]]}, {"site": "O2", "mean": -2.64, "tensor": [[-2.88, 0.28, 0.23], [0.36, -2.35, 0.15], [0.21, 0.13, -2.69]]}], "infrared_active_frequencies_cm-1": [64, 76, 89, 132, 141, 149, 177, 201, 204, 222, 222, 243, 251, 254, 277, 305, 307, 329, 343, 408, 425, 434, 438, 484, 486], "permittivity_that_each_adds": [14.6, 1.81, 1.54, 4.45, 0.36, 2.79, 0.04, 0.96, 0.15, 0.75, 0.96, 1.91, 0.03, 0.3, 0.07, 1.93, 0.39, 1.33, 0.28, 0.15, 0.01, 0.45, 0.09, 0.08, 0.09], "other_optical_frequencies_cm-1": [77, 86, 98, 99, 110, 111, 117, 146, 148, 166, 177, 206, 235, 244, 247, 253, 302, 308, 340, 362, 376, 377, 383, 406, 434, 445, 467, 474, 492, 550, 607, 608], "highest_polar_longitudinal_frequency_cm-1": 612}, "measured": ["Measured on LaYO3 (Pnma): static permittivity 29 (film, La2O3 and Y2O3 combined 1:1)."], "ground_state": {"method": "r²SCAN", "program": "dft", "energy_above_hull_meV_per_atom": 16, "magnetic_order": "none"}, "notes_on_the_results": {"notes": ["Of the 35.6 that the ions add to the mean permittivity, 14.6 comes from the vibration at 64 cm⁻¹ (kinetic energy 70% O, 16% La and 14% Y) and 4.45 from that at 132 cm⁻¹ (46% O, 33% La and 20% Y). The polar vibrations' mean frequency, weighted by what each adds and taken over inverse squares, is 87 cm⁻¹.", "The lowest optical vibration's kinetic energy is 70% O, 16% La and 14% Y, and the highest one's 100% O.", "The structure's symmetry forbids piezoelectricity."]}, "run_times": {"this_property": ["r²SCAN DFPT Γ-point phonons, permittivity and Born charges with their ground state (20 atoms, 36 k-points, 144-point k-mesh for the field's response in a reduced basis): 4.7 min on 16 vCPUs (AMD EPYC)."]}}